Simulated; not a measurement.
{"formula": "Ba3P2S8", "space_group": "P2_1/c", "property": "effective masses", "method": {"name": "r²SCAN+rVV10 without spin–orbit coupling or phonons, as the bare bands' conductivity masses, averaged over each edge's carriers at 300 K", "program": "The DFT code and BoltzTraP2 26.3.1", "known_error": "In our tests against HSE06 with spin–orbit coupling, r²SCAN's mean masses were 8% off for the electrons of 12 semiconductors and 13% off for the holes of nine, which were mostly too light."}, "notes": ["A carrier's mass is the harmonic mean over directions.", "The distance to the next band is the least at one k-point, among the states within 0.1 eV of the edge.", "The remaining notes are on the crystal's structure and ground state.", "The gap in r²SCAN+rVV10 is typically 20 to 30% too narrow, by our tests."], "values": {"electron_mass_mₑ": 0.61, "electron_masses_by_direction_mₑ": {"at 12° from the normal to the ab plane": 0.52, "along b": 0.65, "at 12° from a": 0.7}, "electron_density_of_states_mass_mₑ": 0.59, "effective_density_of_conduction_states_at_300_K_per_cm3": 1.1e+19, "conduction_bottom_at": "Γ", "distance_to_the_next_conduction_band_eV": 0.18, "hole_mass_mₑ": 1.1, "hole_masses_by_direction_mₑ": {"along b": 0.62, "along c": 1.0, "along a": 40}, "hole_density_of_states_mass_mₑ": 1.4, "effective_density_of_valence_states_at_300_K_per_cm3": 4e+19, "valence_top_at": "Γ", "distance_to_the_next_valence_band_eV": 0.04}, "structure": {"cell": {"a": 17.304, "b": 6.592, "c": 11.683, "beta": 90.25}, "sites": [["Ba", "4e", 0.0731, 0.009, 0.341], ["Ba", "4e", 0.2517, 0.0487, 0.0226], ["Ba", "4e", 0.427, 0.5121, 0.1698], ["P", "4e", 0.1398, 0.5357, 0.1613], ["P", "4e", 0.3607, 0.0181, 0.3291], ["S", "4e", 0.0791, 0.7261, 0.5939], ["S", "4e", 0.0918, 0.2263, 0.5969], ["S", "4e", 0.1188, 0.5341, 0.333], ["S", "4e", 0.2502, 0.5628, 0.1058], ["S", "4e", 0.2499, 0.1077, 0.3021], ["S", "4e", 0.3822, 0.7467, 0.4059], ["S", "4e", 0.4147, 0.0099, 0.1729], ["S", "4e", 0.415, 0.2365, 0.4246]], "relaxed_in": "r²SCAN+rVV10", "starting_structure": "a calculated one from the Materials Project"}, "ground_state": {"method": "r²SCAN+rVV10", "program": "dft", "energy_above_hull_meV_per_atom": 0, "magnetic_order": "none"}, "run_times": {"this_property": ["r²SCAN+rVV10 single point with band energies, 6 runs (52 atoms, 8 k-points): from 30 s (bands at 18 k-points) to 3.6 min (bands at 320 k-points) on 16 vCPUs (AMD EPYC), summing to 11 min.", "BoltzTraP2, band interpolation and Boltzmann transport (52 atoms, 14 bands, 257 irreducible k-points): 10 s on 4 vCPUs (AMD EPYC).", "Together these used 3.1 vCPU-hours."]}}